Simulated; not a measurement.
{"material": "amorphous HfSiO₄ on GaN", "family": "amorphous insulators on GaN and silicon carbide", "design": {"channel": "GaN", "host": "Si", "guest": "Hf", "share": 0.5, "nitrogen": 0}, "what": "one cell of amorphous HfSiO₄", "formula": "Hf18O72Si18", "method": "Quenched from the melt with the learned potential PET-MAD, which also gave the vibrations, and relaxed with its cell in r²SCAN (our DFT code). The gap with vibrations is from one snapshot, so its difference from the gap at rest is noisy. A gap is at Γ. It passes over one filled level for every 20 anions, and up to as many empty ones that are spread over fewer than ten atoms. The optical permittivity is from r²SCAN in VASP.", "check_against_measurements": {"summary": "Barriers for holes were compared with 18 photoemission values from three groups, mostly of simple oxides on GaN. A change of insulator within one group's values was 0.63 eV off, against 1.03 eV for predicting no change, but among the metal oxides alone it was hardly better than predicting no change. Barriers for electrons failed the same check (1.6 eV off, no better than no change), and oxynitrides, the interface's own dipole and the other properties are unchecked.", "properties": {"barrier for holes": {"bar": "missed, with an error in a change of 0.63 eV, where 0.5 was allowed and predicting no change gives 1.03", "least_change_taken_as_resolved": "0.65 eV"}}, "failed": {"barrier for electrons": "an error in a change of 1.63 eV, against a bar of 0.50 and 1.60 for predicting no change"}}, "known_limit": "Against 12 measured cases on GaN and SiC, ten of this method's conduction edges were within about 0.8 eV, as often high as low. MgO's was about 3 eV too low, and that of an oxide of Al and Ti 1.5 eV too high. So a change in the barrier for electrons between insulators was no better than predicting none.", "caveats": ["By our own rule, a cell is partly crystallised if its cations' strongest Bragg peak is over half a perfect crystal's. Glassy ones have 0.15 to 0.4 of it, and some lie between.", "The hybrid's gaps of these glasses can miss those of real films by about 2 eV either way. Silica's is 9.9 eV against a measured 8.9 (Afanas'ev and Stesmans, 2000), and MgO's barriers on GaN are 2.3 eV for holes and 0.1 for electrons, against a measured 1.2 and 2.8 (Supardan and colleagues, 2019)."], "quench_ps": 13.8, "partly_crystallised": false, "density_g_cm3": 4.892, "optical_permittivity_zz": 2.785, "gap_ev": {"r2scan": 5.042, "hse06": 6.126, "dielectric_dependent_pbe0": 7.937, "dielectric_dependent_pbe0_with_vibrations": 7.618}, "cations": {"Hf": {"anions_around": 5.722, "median_bond_angstrom": 2.065}, "Si": {"anions_around": 4.0, "median_bond_angstrom": 1.621}}, "largest_force_left_ev_angstrom": 0.043, "structure_from_learned_potential": {"lattice_angstrom": [[11.863, 0.0, 0.0], [0.0, 11.863, 0.0], [0.0, 0.0, 11.863]], "sites_fractional": [["Hf", 0.7256, 0.6289, 0.033], ["O", 0.8948, 0.6852, 0.8234], ["O", 0.1808, 0.8261, 0.1526], ["Hf", 0.5882, 0.4806, 0.5177], ["O", 0.0187, 0.3391, 0.1037], ["O", 0.1242, 0.6575, 0.81], ["O", 0.6312, 0.0628, 0.7137], ["Si", 0.5769, 0.132, 0.1814], ["O", 0.3163, 0.248, 0.6745], ["O", 0.0701, 0.085, 0.1128], ["O", 0.7252, 0.5343, 0.8927], ["O", 0.9677, 0.4509, 0.9045], ["O", 0.4813, 0.5956, 0.4605], ["O", 0.5763, 0.8542, 0.6449], ["Si", 0.7203, 0.7651, 0.4079], ["Hf", 0.1179, 0.6565, 0.4175], ["Si", 0.9405, 0.8846, 0.3971], ["O", 0.3428, 0.5175, 0.1045], ["Hf", 0.3495, 0.5975, 0.5565], ["Si", 0.2655, 0.2069, 0.5564], ["O", 0.3135, 0.4925, 0.8642], ["Hf", 0.4134, 0.3586, 0.7597], ["Si", 0.5814, 0.1442, 0.8126], ["O", 0.1333, 0.5542, 0.0455], ["O", 0.2438, 0.7425, 0.3593], ["O", 0.4141, 0.4585, 0.6183], ["O", 0.1264, 0.3762, 0.2878], ["Si", 0.2248, 0.3883, 0.3845], ["O", 0.89, 0.9036, 0.8379], ["O", 0.7913, 0.8174, 0.6696], ["O", 0.1344, 0.3166, 0.9235], ["O", 0.1382, 0.1229, 0.3362], ["Hf", 0.3618, 0.1309, 0.9831], ["Hf", 0.505, 0.5686, 0.1599], ["O", 0.5202, 0.4983, 0.8117], ["Si", 0.1313, 0.7374, 0.7008], ["O", 0.4879, 0.1466, 0.0832], ["O", 0.289, 0.974, 0.9649], ["O", 0.5243, 0.3419, 0.4517], ["Si", 0.7655, 0.541, 0.2956], ["Hf", 0.0485, 0.9195, 0.128], ["O", 0.5527, 0.2679, 0.7647], ["Hf", 0.2622, 0.4007, 0.9979], ["Si", 0.87, 0.864, 0.9673], ["Si", 0.3655, 0.8605, 0.9774], ["Si", 0.0055, 0.3331, 0.9596], ["O", 0.7801, 0.6751, 0.3247], ["Hf", 0.4159, 0.6263, 0.8764], ["O", 0.1612, 0.1161, 0.5618], ["O", 0.3959, 0.9138, 0.346], ["Si", 0.123, 0.0469, 0.4502], ["Si", 0.6737, 0.7564, 0.6486], ["Hf", 0.3788, 0.8454, 0.6967], ["O", 0.3381, 0.3426, 0.3239], ["Si", 0.6493, 0.5361, 0.78], ["O", 0.2179, 0.8412, 0.7194], ["O", 0.9962, 0.9942, 0.4594], ["O", 0.3597, 0.1516, 0.47], ["O", 0.6884, 0.6964, 0.5265], ["O", 0.6829, 0.1404, 0.9045], ["O", 0.4031, 0.6962, 0.2174], ["O", 0.4533, 0.8888, 0.0755], ["O", 0.9126, 0.2352, 0.9475], ["O", 0.7034, 0.1656, 0.1477], ["O", 0.17, 0.6626, 0.5873], ["O", 0.8663, 0.9823, 0.039], ["O", 0.9594, 0.902, 0.263], ["O", 0.4676, 0.0893, 0.8631], ["O", 0.2617, 0.2417, 0.1022], ["O", 0.9008, 0.5909, 0.0714], ["Si", 0.5617, 0.9922, 0.6236], ["O", 0.5373, 0.6015, 0.998], ["O", 0.6058, 0.817, 0.3633], ["O", 0.4306, 0.8213, 0.8599], ["O", 0.206, 0.9375, 0.4495], ["O", 0.4259, 0.9962, 0.6363], ["O", 0.6342, 0.6721, 0.7467], ["O", 0.1078, 0.6102, 0.2536], ["O", 0.5647, 0.0108, 0.2443], ["O", 0.5949, 0.0317, 0.4984], ["O", 0.8091, 0.8682, 0.4289], ["O", 0.3608, 0.7888, 0.5309], ["O", 0.7628, 0.7867, 0.992], ["O", 0.8918, 0.4894, 0.2884], ["O", 0.5169, 0.2025, 0.2909], ["O", 0.6998, 0.4833, 0.3973], ["Hf", 0.4739, 0.0607, 0.395], ["Hf", 0.0082, 0.4991, 0.1731], ["O", 0.2046, 0.3142, 0.4953], ["O", 0.7, 0.5273, 0.1736], ["O", 0.5187, 0.4181, 0.2332], ["O", 0.2341, 0.5177, 0.4334], ["Hf", 0.2435, 0.6706, 0.1479], ["O", 0.3896, 0.6694, 0.71], ["Hf", 0.5175, 0.832, 0.2204], ["Hf", 0.0072, 0.6103, 0.9237], ["Si", 0.8987, 0.7989, 0.7491], ["Hf", 0.1273, 0.2158, 0.1949], ["O", 0.365, 0.2907, 0.9165], ["O", 0.3108, 0.7297, 0.9948], ["O", 0.9887, 0.8062, 0.0107], ["O", 0.0107, 0.7966, 0.6726], ["Hf", 0.7996, 0.1348, 0.0129], ["O", 0.6779, 0.4748, 0.6624], ["O", 0.613, 0.7151, 0.1546], ["Si", 0.4745, 0.3342, 0.3269], ["Si", 0.3027, 0.8482, 0.4226], ["O", 0.0019, 0.7675, 0.4318]]}, "structure_after_r2scan": {"lattice_angstrom": [[11.884, 0.168, -0.01], [0.168, 11.568, 0.012], [-0.01, 0.012, 12.029]], "sites_fractional": [["Hf", 0.7259, 0.6256, 0.029], ["O", 0.8953, 0.6864, 0.8197], ["O", 0.175, 0.8282, 0.149], ["Hf", 0.5951, 0.4775, 0.5184], ["O", 0.023, 0.3424, 0.1025], ["O", 0.1249, 0.6605, 0.8065], ["O", 0.6375, 0.0533, 0.7207], ["Si", 0.5823, 0.1348, 0.1836], ["O", 0.3139, 0.2445, 0.6738], ["O", 0.0613, 0.088, 0.1168], ["O", 0.7268, 0.5274, 0.8906], ["O", 0.971, 0.4561, 0.9043], ["O", 0.4862, 0.5982, 0.4696], ["O", 0.5718, 0.8501, 0.6427], ["Si", 0.717, 0.7656, 0.4053], ["Hf", 0.1207, 0.6601, 0.4162], ["Si", 0.9345, 0.889, 0.3948], ["O", 0.3466, 0.5134, 0.1019], ["Hf", 0.3514, 0.5975, 0.5587], ["Si", 0.2638, 0.2032, 0.5569], ["O", 0.3152, 0.489, 0.864], ["Hf", 0.4102, 0.3533, 0.7601], ["Si", 0.5872, 0.1358, 0.8196], ["O", 0.1352, 0.5574, 0.0457], ["O", 0.2483, 0.7424, 0.3598], ["O", 0.4133, 0.4547, 0.6206], ["O", 0.1297, 0.3793, 0.2877], ["Si", 0.227, 0.3878, 0.384], ["O", 0.8848, 0.9085, 0.8361], ["O", 0.7879, 0.8203, 0.6676], ["O", 0.1367, 0.3143, 0.9247], ["O", 0.1344, 0.1283, 0.338], ["Hf", 0.3691, 0.1237, 0.9891], ["Hf", 0.5058, 0.5682, 0.1545], ["O", 0.5224, 0.4937, 0.809], ["Si", 0.1304, 0.7427, 0.698], ["O", 0.4935, 0.1581, 0.0884], ["O", 0.2816, 0.9758, 0.9566], ["O", 0.5248, 0.3397, 0.456], ["Si", 0.764, 0.5359, 0.2925], ["Hf", 0.0379, 0.9205, 0.1257], ["O", 0.5504, 0.2596, 0.7678], ["Hf", 0.2637, 0.397, 0.9976], ["Si", 0.8676, 0.8619, 0.9618], ["Si", 0.3607, 0.8609, 0.9759], ["Si", 0.0082, 0.3352, 0.9604], ["O", 0.7766, 0.6731, 0.3217], ["Hf", 0.4176, 0.6237, 0.8743], ["O", 0.1566, 0.1167, 0.5613], ["O", 0.3924, 0.9185, 0.3452], ["Si", 0.1157, 0.051, 0.4495], ["Si", 0.6745, 0.7536, 0.6453], ["Hf", 0.3762, 0.8493, 0.699], ["O", 0.341, 0.3389, 0.325], ["Si", 0.6521, 0.5277, 0.7785], ["O", 0.2155, 0.8471, 0.7189], ["O", 0.9881, 0.0018, 0.455], ["O", 0.3587, 0.1433, 0.4723], ["O", 0.693, 0.6947, 0.5239], ["O", 0.6902, 0.1403, 0.909], ["O", 0.4033, 0.6971, 0.2141], ["O", 0.4423, 0.8998, 0.0756], ["O", 0.9144, 0.2383, 0.9506], ["O", 0.709, 0.1675, 0.1523], ["O", 0.1709, 0.6673, 0.5858], ["O", 0.8682, 0.9795, 0.039], ["O", 0.9549, 0.9027, 0.2619], ["O", 0.4806, 0.0771, 0.8769], ["O", 0.2628, 0.2362, 0.1039], ["O", 0.8993, 0.5921, 0.0698], ["Si", 0.5605, 0.993, 0.6304], ["O", 0.5394, 0.599, 0.9944], ["O", 0.5987, 0.8147, 0.3618], ["O", 0.4289, 0.8184, 0.8617], ["O", 0.1974, 0.9364, 0.4468], ["O", 0.4271, 0.0051, 0.6534], ["O", 0.6389, 0.6663, 0.7417], ["O", 0.1072, 0.6156, 0.2539], ["O", 0.5689, 0.0088, 0.2418], ["O", 0.5912, 0.0325, 0.5062], ["O", 0.8025, 0.8722, 0.423], ["O", 0.36, 0.7973, 0.5332], ["O", 0.7603, 0.7867, 0.9856], ["O", 0.8911, 0.4829, 0.2827], ["O", 0.5249, 0.2034, 0.2952], ["O", 0.7017, 0.4776, 0.3951], ["Hf", 0.4786, 0.0602, 0.3947], ["Hf", 0.0082, 0.5048, 0.1731], ["O", 0.2056, 0.3149, 0.4942], ["O", 0.6994, 0.5239, 0.171], ["O", 0.5203, 0.4248, 0.244], ["O", 0.2391, 0.5192, 0.4322], ["Hf", 0.2428, 0.6701, 0.1478], ["O", 0.3902, 0.6695, 0.7101], ["Hf", 0.5146, 0.8343, 0.2169], ["Hf", 0.0116, 0.6183, 0.9226], ["Si", 0.8958, 0.8032, 0.746], ["Hf", 0.1279, 0.2176, 0.1954], ["O", 0.3644, 0.2817, 0.9158], ["O", 0.3101, 0.7287, 0.9963], ["O", 0.9873, 0.7999, 0.0041], ["O", 0.0079, 0.8032, 0.6715], ["Hf", 0.804, 0.1392, 0.0177], ["O", 0.6814, 0.4633, 0.6629], ["O", 0.612, 0.7189, 0.1476], ["Si", 0.4768, 0.3358, 0.3322], ["Si", 0.302, 0.8519, 0.4226], ["O", 0.9989, 0.7702, 0.4333]]}, "run_times": ["r²SCAN and HSE06 on the channel's crystal in our DFT code (4 atoms): 11 s on 16 vCPUs (Intel Xeon).", "melt, quench and vibrations of the glass with PET-MAD, 6 runs (108 atoms): 848 to 2,033 s each on 4 vCPUs (AMD EPYC, Intel Xeon).", "r²SCAN relaxation of the glass in our DFT code, 6 runs (108 atoms): 125 to 521 s each on 16 vCPUs (AMD EPYC, Intel Xeon).", "levels of the glass in our DFT code, once with HSE06 and twice with dielectric-dependent PBE0, 6 runs (108 atoms): 339 to 556 s each on 16 vCPUs (AMD EPYC).", "melt and quench of the insulator on the channel with PET-MAD, 10 runs (291 atoms): 788 to 2,720 s each on 16 vCPUs (AMD EPYC, Intel Xeon).", "r²SCAN relaxation of the stack in our DFT code, 10 runs (381 atoms): 470 to 856 s each on 16 vCPUs (AMD EPYC)."]}